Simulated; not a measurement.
{"material": "amorphous SiO₂/largely crystalline HfO₂ with an oxide layer of 50% Al and 50% Be, at 3.6×10¹⁴ cations/cm²", "family": "thinner and thicker dipole layers between amorphous silica and largely crystalline hafnia", "design": {"dopant": "Be", "codopant": "Al", "share": 50, "cations": 4}, "added_cations_1e14_per_cm2": {"Al": 1.81, "Be": 1.81}, "method": "Learned potentials made this structure. NEP89 quenched the two films, and PET-MAD relaxed them, and then, with every mass set to 25 u, melted the middle of the stack at 5000 K, held it at 3200 K for 4.5 ps, cooled it to 1400 K in 9 ps and then to 100 K, and relaxed it. r²SCAN at 500 eV (PAW, Γ point, dipole correction) then relaxed it for up to 12 steps, towards 0.12 eV/Å. Atoms tagged 0 stayed where the potentials put them, and those tagged 2 moved as one body. The undoped stacks' and crystalline oxides' values were calculated beforehand in the DFT code, with the same PAW files. A threshold shift is the vacuum step of a blank, which is the same stack with a layer of HfO₂, less this stack's. The blank's layer has as many cations as this one. What HSE06 adds to the blank is taken from a blank with eight. No cell was tested for whether bonds still join the silica to the hafnia.", "check_against_measurements": "At this dose the method failed its check. With La, Al and Y, mean shifts from the blank were 0.165 V off, where predicting no shift gives 0.166, though the three came out in the measured order. From the stack with no layer, which wasn't the check's zero, they were 0.05 V off. The measured values were interpolated or scaled from other doses, and the other elements and quantities are unchecked at this one. Measured with Al alone, in other stacks: +40 mV for each 10¹⁴/cm² (Suarez-Segovia et al., IEEE Electron Device Letters), and +0.12 V for 0.56 nm of its oxide (Zheng et al., IEEE Transactions on Electron Devices, 2022). No measured shift was compared for Be.", "limits": "There is no silicon channel, gate metal or fixed charge, and the layer was put at the interface by hand. The potentials have no explicit long-range electrostatics. PET-MAD's energies favour large dipoles more than r²SCAN's do, so it probably exaggerates differences between layers. The slab's free faces can set its gap. The melt's height is fixed by an assumed volume for each oxide, which the added thickness mostly repeats.", "note": "This is one small glass. Its step scatters from glass to glass by 0.6 to 1.2 V, depending on the layer, so only the mean of many is a prediction. A state's shares are as the DFT code divides it among the atoms, and another division would give other shares.", "zero_of_the_shifts": "The blank only adds HfO₂ to HfO₂, which should shift nothing, yet its vacuum step lies 0.21 ± 0.05 V from that of the stack with no layer, for an unknown cause. So the zero of these shifts is unsure by about that much, and those from the blank were mostly more negative than the measured ones.", "threshold_shift_of_all_cells_V": {"mean": 0.135, "standard_error": 0.071, "cells": 126, "mean_from_the_stack_with_no_layer": 0.341}, "r2SCAN": {"vacuum_step_hafnia_less_silica_eV": -2.042, "slab_gap_eV": 4.163, "highest_filled_state_shares": {"O": 0.95, "Si": 0.01, "Hf": 0.04, "Be": 0.0, "Al": 0.0}, "lowest_empty_state_shares": {"O": 0.43, "Si": 0.0, "Hf": 0.56, "Be": 0.0, "Al": 0.0}, "threshold_shift_V": 0.224, "largest_force_left_eV_per_angstrom": 0.095, "dopants": {"Al": {"effective_coordination_number": 3.87, "oxygen_bond_angstrom": 1.772, "share_of_its_oxygens_on_Si": 0.88, "share_of_its_oxygens_on_Hf": 0.38}, "Be": {"effective_coordination_number": 3.35, "oxygen_bond_angstrom": 1.604, "share_of_its_oxygens_on_Si": 0.29, "share_of_its_oxygens_on_Hf": 0.71}}, "Si_O_Si_bridges": 41, "oxygens_on_one_Si": 14, "O_O_bonds": 0}, "structure_from_the_learned_potentials": {"cell_angstrom": [10.5, 10.5, 27.0], "elements": "O O O Si O O Si Si O O O O O O Si O O Si Si O O O Si O O Si Si Si Si O O O Si Si O O O O O O O O O Si O Si O O O O O O Si Si Si O Si O Si O Si O O Si O Si Si O O O O O O O Hf Hf O O O Hf O O O Hf O Hf Hf O O O O Hf O Hf O O Hf O Hf O Hf O O Hf O Hf O O O O O O Hf O O O O Hf Hf Hf O O O O O Hf O Hf O O O Hf Hf Hf O O Hf O Hf O O O O O Be Al O O Al Be O O O", "tags": "010101000100110001111001111100000010100001110011001100111000000011110011212111122111122221111111211112222122122221112211222111121211211221221121111111111", "positions_angstrom": [[1.491, 1.993, 8.625], [2.206, 4.48, 9.831], [9.067, 2.102, 5.119], [7.483, 8.91, 12.988], [9.126, 8.83, 7.277], [3.154, 5.995, 11.974], [10.117, 4.784, 8.001], [3.852, 3.66, 6.288], [1.049, 8.034, 7.344], [4.558, 7.754, 14.084], [8.272, 7.332, 5.277], [5.706, 0.946, 7.846], [7.677, 2.034, 9.699], [0.333, 10.196, 8.6], [5.2, 6.271, 6.903], [8.322, 10.027, 5.082], [3.523, 3.583, 7.848], [0.825, 0.857, 9.567], [2.155, 5.8, 10.757], [8.948, 6.453, 11.452], [8.437, 2.11, 14.908], [2.605, 4.09, 5.376], [10.39, 8.672, 8.28], [1.976, 0.319, 10.586], [8.583, 8.972, 11.796], [8.765, 2.207, 10.929], [8.761, 0.982, 13.823], [9.75, 5.105, 11.088], [1.323, 4.971, 5.75], [8.034, 4.657, 5.473], [4.728, 7.453, 5.897], [4.507, 6.543, 8.35], [7.152, 0.854, 8.597], [3.943, 8.838, 6.193], [2.412, 7.13, 9.767], [4.949, 4.838, 6.198], [9.94, 4.806, 9.529], [9.481, 3.463, 7.297], [6.614, 1.457, 5.4], [8.233, 0.871, 7.378], [0.058, 4.29, 5.011], [6.887, 10.119, 9.582], [2.492, 1.874, 12.594], [3.706, 7.777, 9.003], [1.112, 4.947, 7.379], [1.286, 8.006, 5.731], [10.152, 1.565, 10.406], [3.568, 2.385, 10.174], [4.82, 10.1, 5.766], [6.773, 6.34, 7.164], [9.019, 3.731, 11.522], [10.135, 8.04, 9.773], [9.26, 3.594, 5.68], [5.319, 1.043, 6.256], [2.637, 3.121, 9.087], [2.317, 7.351, 15.208], [3.164, 1.25, 11.239], [9.29, 6.03, 7.362], [9.034, 8.709, 5.652], [0.013, 8.662, 5.003], [8.076, 6.075, 6.28], [2.578, 8.879, 5.343], [1.52, 6.485, 5.254], [8.101, 0.973, 5.756], [10.388, 0.387, 13.96], [3.357, 8.515, 14.842], [9.721, 7.907, 11.378], [0.324, 8.202, 12.54], [3.565, 8.89, 7.772], [4.25, 2.17, 5.86], [3.667, 1.699, 15.338], [8.406, 1.43, 12.3], [6.872, 5.278, 21.291], [2.266, 6.582, 18.203], [4.16, 5.515, 21.39], [4.918, 8.775, 17.753], [10.318, 8.483, 15.631], [5.615, 0.213, 18.006], [9.6, 3.071, 17.34], [4.277, 1.613, 21.43], [8.184, 0.164, 21.432], [0.369, 9.997, 18.123], [7.388, 3.889, 18.136], [9.151, 9.013, 17.456], [3.942, 9.347, 16.122], [6.942, 7.206, 20.604], [1.378, 3.471, 19.821], [5.239, 7.228, 21.823], [10.458, 3.396, 21.41], [9.078, 0.442, 16.716], [1.151, 2.449, 15.692], [4.797, 3.518, 15.013], [4.491, 0.434, 11.51], [0.353, 1.394, 17.288], [8.123, 1.277, 19.023], [5.923, 6.287, 11.643], [9.535, 8.986, 21.226], [1.986, 3.859, 17.975], [3.739, 5.168, 17.721], [7.414, 7.652, 13.983], [7.858, 2.098, 16.901], [8.001, 7.964, 21.997], [8.288, 6.088, 19.459], [9.151, 5.015, 20.984], [5.668, 1.862, 19.997], [4.273, 1.539, 17.318], [2.691, 2.022, 20.348], [4.871, 5.302, 19.576], [10.065, 7.234, 17.976], [2.306, 4.928, 20.827], [2.955, 10.404, 21.59], [8.46, 8.919, 19.515], [6.362, 3.784, 19.842], [5.702, 5.321, 14.973], [3.4, 9.264, 19.203], [4.612, 3.354, 18.05], [10.234, 6.675, 21.47], [4.15, 8.842, 21.06], [6.64, 6.983, 15.672], [1.999, 1.24, 14.321], [4.608, 3.563, 21.905], [5.468, 10.423, 21.55], [7.996, 3.202, 20.889], [2.398, 1.033, 17.874], [3.178, 4.475, 15.878], [9.132, 5.108, 17.719], [6.001, 2.281, 16.132], [9.362, 1.707, 20.767], [8.148, 5.995, 16.313], [0.183, 0.258, 21.377], [4.958, 6.802, 17.174], [4.751, 5.851, 13.051], [6.804, 0.022, 19.924], [0.981, 6.968, 16.577], [0.418, 5.135, 16.348], [2.854, 7.256, 21.286], [1.664, 0.126, 19.857], [2.217, 9.652, 14.214], [1.27, 6.733, 20.078], [5.775, 8.677, 19.657], [0.316, 1.775, 19.314], [0.008, 5.009, 19.41], [0.812, 8.702, 20.193], [7.033, 8.556, 17.016], [5.666, 7.652, 11.208], [0.412, 9.1, 14.032], [7.793, 10.166, 13.982], [4.615, 3.829, 13.158], [5.58, 9.924, 10.689], [1.585, 3.949, 16.368], [0.739, 5.57, 11.536], [4.729, 8.403, 10.138], [6.14, 8.925, 12.045]]}, "structure_after_r2SCAN": {"cell_angstrom": [10.5, 10.5, 27.0], "elements": "O O O Si O O Si Si O O O O O O Si O O Si Si O O O Si O O Si Si Si Si O O O Si Si O O O O O O O O O Si O Si O O O O O O Si Si Si O Si O Si O Si O O Si O Si Si O O O O O O O Hf Hf O O O Hf O O O Hf O Hf Hf O O O O Hf O Hf O O Hf O Hf O Hf O O Hf O Hf O O O O O O Hf O O O O Hf Hf Hf O O O O O Hf O Hf O O O Hf Hf Hf O O Hf O Hf O O O O O Be Al O O Al Be O O O", "tags": "010101000100110001111001111100000010100001110011001100111000000011110011212111122111122221111111211112222122122221112211222111121211211221221121111111111", "positions_angstrom": [[1.491, 1.993, 8.625], [2.197, 4.417, 9.823], [9.067, 2.102, 5.119], [7.476, 8.625, 12.925], [9.126, 8.83, 7.277], [3.118, 5.834, 11.982], [10.117, 4.784, 8.001], [3.852, 3.66, 6.288], [1.049, 8.034, 7.344], [4.633, 7.346, 13.895], [8.272, 7.332, 5.277], [5.706, 0.946, 7.846], [7.723, 1.984, 9.706], [0.311, 10.18, 8.621], [5.2, 6.271, 6.903], [8.322, 10.027, 5.082], [3.523, 3.583, 7.848], [0.878, 0.825, 9.553], [2.12, 5.72, 10.756], [8.91, 6.288, 11.359], [8.583, 1.749, 14.795], [2.605, 4.09, 5.376], [10.39, 8.672, 8.28], [2.092, 0.224, 10.459], [8.6, 8.78, 11.767], [8.806, 2.071, 10.935], [8.817, 0.611, 13.703], [9.738, 4.939, 11.081], [1.323, 4.971, 5.75], [8.034, 4.657, 5.473], [4.728, 7.453, 5.897], [4.507, 6.543, 8.35], [7.152, 0.854, 8.597], [3.943, 8.838, 6.193], [2.393, 7.061, 9.779], [4.949, 4.838, 6.198], [9.927, 4.653, 9.525], [9.481, 3.463, 7.297], [6.614, 1.457, 5.4], [8.233, 0.871, 7.378], [0.058, 4.29, 5.011], [6.896, 10.089, 9.559], [2.455, 1.737, 12.471], [3.664, 7.75, 8.992], [1.112, 4.947, 7.379], [1.286, 8.006, 5.731], [10.239, 1.499, 10.459], [3.631, 2.329, 10.107], [4.82, 10.1, 5.766], [6.773, 6.34, 7.164], [9.024, 3.576, 11.573], [10.112, 7.926, 9.695], [9.26, 3.594, 5.68], [5.319, 1.043, 6.256], [2.655, 3.085, 9.072], [2.468, 6.941, 15.147], [3.244, 1.178, 11.15], [9.29, 6.03, 7.362], [9.034, 8.709, 5.652], [0.013, 8.662, 5.003], [8.076, 6.075, 6.28], [2.578, 8.879, 5.343], [1.52, 6.485, 5.254], [8.101, 0.973, 5.756], [10.408, -0.056, 13.812], [3.443, 8.114, 14.662], [9.704, 7.722, 11.268], [0.389, 7.927, 12.347], [3.565, 8.89, 7.772], [4.25, 2.17, 5.86], [3.711, 1.191, 14.991], [8.44, 1.167, 12.225], [6.915, 4.652, 21.03], [2.305, 5.96, 17.953], [4.203, 4.89, 21.129], [4.972, 8.189, 17.51], [10.37, 7.936, 15.4], [5.696, -0.37, 17.754], [9.648, 2.47, 17.175], [4.319, 0.987, 21.169], [8.227, -0.462, 21.171], [0.406, 9.398, 17.876], [7.409, 3.294, 17.868], [9.203, 8.431, 17.216], [4.081, 8.982, 15.898], [6.984, 6.58, 20.343], [1.421, 2.846, 19.56], [5.281, 6.602, 21.562], [10.501, 2.77, 21.149], [9.098, -0.144, 16.473], [1.192, 1.925, 15.474], [4.864, 2.98, 14.668], [4.566, 0.375, 11.496], [0.382, 0.806, 17.036], [8.183, 0.657, 18.788], [5.874, 6.098, 11.42], [9.577, 8.36, 20.964], [2.037, 3.276, 17.721], [3.785, 4.54, 17.457], [7.45, 7.307, 13.837], [7.869, 1.519, 16.693], [8.043, 7.338, 21.736], [8.33, 5.463, 19.198], [9.193, 4.389, 20.723], [5.71, 1.236, 19.736], [4.324, 0.895, 16.953], [2.733, 1.396, 20.087], [4.913, 4.677, 19.314], [10.113, 6.624, 17.719], [2.349, 4.302, 20.566], [2.998, 9.779, 21.328], [8.502, 8.293, 19.254], [6.405, 3.158, 19.581], [5.73, 4.823, 14.707], [3.44, 8.652, 18.942], [4.634, 2.701, 17.75], [10.276, 6.049, 21.209], [4.192, 8.216, 20.799], [6.706, 6.432, 15.459], [2.001, 0.812, 14.064], [4.65, 2.937, 21.644], [5.511, 9.797, 21.289], [8.038, 2.577, 20.628], [2.441, 0.439, 17.571], [3.246, 3.909, 15.597], [9.187, 4.51, 17.456], [6.05, 1.707, 15.807], [9.404, 1.082, 20.506], [8.208, 5.406, 16.039], [0.225, -0.368, 21.116], [5.002, 6.234, 16.924], [4.806, 5.453, 12.83], [6.847, -0.603, 19.663], [1.025, 6.378, 16.329], [0.474, 4.546, 16.081], [2.896, 6.63, 21.025], [1.706, -0.5, 19.596], [2.27, 9.211, 14.036], [1.313, 6.107, 19.817], [5.818, 8.051, 19.396], [0.367, 1.15, 19.061], [0.045, 4.384, 19.152], [0.855, 8.076, 19.932], [7.084, 7.965, 16.812], [5.567, 7.507, 11.159], [0.469, 8.679, 13.889], [7.759, 9.879, 13.919], [4.719, 3.416, 12.826], [5.619, 9.814, 10.675], [1.634, 3.382, 16.126], [0.717, 5.402, 11.542], [4.673, 8.36, 10.138], [6.141, 8.731, 11.992]]}, "run_times": ["melt and quench of 2 cells with the learned potential PET-MAD, 64 runs (153 atoms): 2,022 to 5,559 s each on 4 vCPUs (AMD EPYC, Intel Xeon).", "r²SCAN relaxation, 128 runs (153 atoms): 87 to 717 s each on 16 vCPUs (AMD EPYC, Intel Xeon).", "HSE06 single point, 4 runs (153 atoms): 352 to 826 s each on 16 vCPUs (AMD EPYC, Intel Xeon)."]}